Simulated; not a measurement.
{"formula": "Sr2AgPtO6", "space_group": "P2_1/c", "property": "band gap", "method": {"name": "HSE06, without phonons or spin–orbit coupling", "program": "dft", "known_error": "In our one test on a magnet of a 4d or 5d metal HSE06's gap was about 2 eV wider than the measured one, and in 44 magnetic insulators of 3d metals it missed by 0.7 eV on average."}, "notes": ["The least direct gap is taken within one spin.", "HSE06 with spin–orbit coupling isn't set up here for magnets.", "Spin–orbit coupling, which is left out, may change this gap.", "Coordinates of k are in the reciprocal axes of the conventional cell.", "The remaining notes are on the crystal's structure and ground state.", "Without a U, r²SCAN can turn an insulating oxide or halide with moments into a metal.", "The magnetic orders were compared without spin–orbit coupling, which is strong on Pt, and can change which is lowest.", "r²SCAN can give a metal moments that are too large, or that the real one lacks, and can choose the wrong order."], "caution": "Some of these results are doubtful; see the notes after them.", "values": {"band_gap_eV": 0.16, "gap_type": "indirect", "valence_top_at": "zone-boundary point k = (0.5, 0, −1)", "conduction_bottom_at": "Γ", "least_direct_gap_eV": 0.35, "least_direct_gap_at": "zone-boundary point k = (0.5, 0, −1)", "band_gap_with_spin_orbit_eV": null, "sizes_of_the_largest_moments_within_atomic_spheres_μB": {"Ag": 0.61, "Pt": 0.52, "O": 0.3}}, "structure": {"cell": {"a": 5.681, "b": 5.89, "c": 9.822, "beta": 125.38}, "sites": [["Ag", "2a", 0, 0, 0], ["Sr", "4e", 0.2376, 0.0562, 0.7508], ["Pt", "2d", 0.5, 0, 0.5], ["O", "4e", 0.1758, 0.1866, 0.4562], ["O", "4e", 0.2689, 0.7206, 0.4512], ["O", "4e", 0.3544, 0.0289, 0.2644]], "relaxed_in": "r²SCAN", "starting_structure": "a calculated one from the Alexandria database"}, "ground_state": {"method": "r²SCAN", "program": "dft", "energy_above_hull_meV_per_atom": 80, "band_gap_eV": 0.0, "band_gap_with_spin_orbit_eV": 0.0, "magnetic_order": "ferromagnetic"}, "notes_on_the_results": {"notes": ["Both edges belong to the minority spin.", "HSE06 can hold up moments and open a false gap in a compound of a 4d or 5d metal that is really a metal, as many ruthenates and molybdates are."]}, "run_times": {"this_property": ["HSE06 single point with band energies, 3 runs (20 atoms, 60 k-points, spin-polarised): from 1.8 min to 2.1 min (both of those: bands at 16 k-points) on 16 vCPUs (AMD EPYC), summing to 6.0 min.", "PBEsol+U single point, 8 runs (20 atoms, 12 k-points, spin-polarised): 11 to 14 s each on 4 vCPUs (AMD EPYC), summing to 97 s.", "PBEsol+U search for the lowest filling of the orbitals (20 atoms, 12 k-points, spin-polarised, light settings): 3.6 min on 4 vCPUs (AMD EPYC).", "Together these used 1.9 vCPU-hours."]}}